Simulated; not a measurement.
{"formula": "Pd2HfIn", "space_group": "Fm-3m", "property": "cell", "units": {"volume": "Å³ per atom", "a": "Å"}, "notes": ["A calculated cell leaves out zero-point and thermal expansion, unless its method names them.", "The starting structure is a calculated one from the Materials Cloud three-dimensional crystals database, as copied in the data set Massive Atomic Diversity, with 4 atoms in the primitive cell.", "Each ground state has the lowest of a few collinear magnetic orders, which needn't be the real crystal's.", "A method without structure_from relaxed the crystal itself. Its time sums all of its runs on this crystal, with any search of magnetic orders. A method with structure_from starts from that ground state, whose runs its time leaves out, and so does one with relaxed_again_from, which then relaxes the crystal by its own method. Runs on elements and free atoms, which many crystals share, are mostly left out too. Machines differ, so like runs' times can differ severalfold. K-points are counted before symmetry."], "calculated": {"learned potentials": [{"method": "MACE-MPA-0 (a learned potential that was trained on PBE), at its own relaxed structure and not DFT's", "program": "UPET 0.3.1; MACE 0.3.16; ASE 3.30", "calculation": "a look by learned potentials", "values": {"volume": 17.93}, "vCPU_hours": 0.69, "longest_run": "The learned potentials MACE-MPA-0, PET-MAD, PET-OMat and PET-OMATPES, relaxation in each (40 atoms): 52 s on 4 vCPUs (AMD EPYC)", "time_is_shared_with": ["PET-MAD", "PET-OMATPES", "PET-OMat"]}, {"method": "PET-MAD (a learned potential that was trained on r²SCAN), at its own relaxed structure and not DFT's", "program": "UPET 0.3.1; MACE 0.3.16; ASE 3.30", "calculation": "a look by learned potentials", "values": {"volume": 17.51}, "vCPU_hours": 0.69, "longest_run": "The learned potentials MACE-MPA-0, PET-MAD, PET-OMat and PET-OMATPES, relaxation in each (40 atoms): 52 s on 4 vCPUs (AMD EPYC)", "time_is_shared_with": ["PET-OMATPES", "PET-OMat", "MACE-MPA-0"]}, {"method": "PET-OMat (a learned potential that was trained on PBE), at its own relaxed structure and not DFT's", "program": "UPET 0.3.1; MACE 0.3.16; ASE 3.30", "calculation": "a look by learned potentials", "values": {"volume": 17.89}, "vCPU_hours": 0.69, "longest_run": "The learned potentials MACE-MPA-0, PET-MAD, PET-OMat and PET-OMATPES, relaxation in each (40 atoms): 52 s on 4 vCPUs (AMD EPYC)", "time_is_shared_with": ["PET-MAD", "PET-OMATPES", "MACE-MPA-0"]}, {"method": "PET-OMATPES (a learned potential that was trained on r²SCAN), at its own relaxed structure and not DFT's", "program": "UPET 0.3.1; MACE 0.3.16; ASE 3.30", "calculation": "a look by learned potentials", "values": {"volume": 17.51}, "vCPU_hours": 0.69, "longest_run": "The learned potentials MACE-MPA-0, PET-MAD, PET-OMat and PET-OMATPES, relaxation in each (40 atoms): 52 s on 4 vCPUs (AMD EPYC)", "time_is_shared_with": ["PET-MAD", "PET-OMat", "MACE-MPA-0"]}], "the local density approximation": [{"method": "LDA", "program": "our DFT code", "values": {"volume": 16.73, "a": 6.444}, "magnetic_order": "none", "vCPU_hours": 0.058, "longest_run": "Our DFT code, LDA relaxation (4 atoms, 15×15×15 k-mesh, 4 steps): 9 s on 4 vCPUs (AMD EPYC)"}], "GGAs": [{"method": "AM05", "program": "VASP 6.6.1", "values": {"volume": 17.13, "a": 6.495}, "magnetic_order": "none"}, {"method": "BLYP", "program": "our DFT code", "values": {"volume": 18.86, "a": 6.707}, "magnetic_order": "none", "vCPU_hours": 0.062, "longest_run": "Our DFT code, BLYP relaxation (4 atoms, 14×14×14 k-mesh, 3 steps): 8 s on 4 vCPUs (AMD EPYC)"}, {"method": "PBE", "program": "VASP 6.6.1", "values": {"volume": 17.93, "a": 6.595}, "magnetic_order": "none"}, {"method": "PBE", "program": "our DFT code", "values": {"volume": 17.97, "a": 6.6}, "magnetic_order": "none", "vCPU_hours": 0.058, "longest_run": "Our DFT code, PBE relaxation (4 atoms, 14×14×14 k-mesh, 4 steps): 7 s on 4 vCPUs (AMD EPYC)"}, {"method": "PBEsol", "program": "our DFT code", "values": {"volume": 17.21, "a": 6.505}, "magnetic_order": "none", "vCPU_hours": 0.053, "longest_run": "Our DFT code, PBEsol single point (8 atoms, 256 k-points, spin-polarised, light settings): 7 s on 4 vCPUs (AMD EPYC)"}, {"method": "PBEsol", "program": "VASP 6.6.1", "values": {"volume": 17.17, "a": 6.501}, "magnetic_order": "none"}, {"method": "revPBE", "program": "our DFT code", "values": {"volume": 18.29, "a": 6.639}, "magnetic_order": "none", "vCPU_hours": 0.061, "longest_run": "Our DFT code, revPBE single point (8 atoms, 256 k-points, spin-polarised, light settings): 8 s on 4 vCPUs (AMD EPYC)"}, {"method": "RPBE", "program": "our DFT code", "values": {"volume": 18.42, "a": 6.655}, "magnetic_order": "none", "vCPU_hours": 0.057, "longest_run": "Our DFT code, RPBE single point (8 atoms, 256 k-points, spin-polarised, light settings): 8 s on 4 vCPUs (AMD EPYC)"}], "GGAs with dispersion forces": [{"method": "BEEF-vdW", "program": "VASP 6.6.1", "values": {"volume": 18.2, "a": 6.629}, "magnetic_order": "none"}, {"method": "optB86b-vdW", "program": "VASP 6.6.1", "values": {"volume": 17.48, "a": 6.54}, "magnetic_order": "none"}, {"method": "optB88-vdW", "program": "VASP 6.6.1", "values": {"volume": 17.81, "a": 6.58}, "magnetic_order": "none"}, {"method": "PBE+D3", "program": "our DFT code", "values": {"volume": 17.36, "a": 6.525}, "magnetic_order": "none", "vCPU_hours": 0.057, "longest_run": "Our DFT code, PBE+D3 relaxation (4 atoms, 15×15×15 k-mesh, 4 steps): 8 s on 4 vCPUs (AMD EPYC)"}, {"method": "rev-vdW-DF2", "program": "VASP 6.6.1", "values": {"volume": 17.54, "a": 6.547}, "magnetic_order": "none"}, {"method": "revPBE+D3", "program": "our DFT code", "values": {"volume": 17.13, "a": 6.496}, "magnetic_order": "none", "vCPU_hours": 0.058, "longest_run": "Our DFT code, revPBE+D3 relaxation (4 atoms, 15×15×15 k-mesh, 3 steps): 7 s on 4 vCPUs (AMD EPYC)"}, {"method": "rVV10", "program": "VASP 6.6.1", "values": {"volume": 18.28, "a": 6.637}, "magnetic_order": "none"}, {"method": "vdW-DF-cx", "program": "VASP 6.6.1", "values": {"volume": 17.24, "a": 6.51}, "magnetic_order": "none"}, {"method": "vdW-DF2", "program": "VASP 6.6.1", "values": {"volume": 19.38, "a": 6.769}, "magnetic_order": "none"}, {"method": "vdW-DF3-opt2", "program": "VASP 6.6.1", "values": {"volume": 17.48, "a": 6.539}, "magnetic_order": "none"}], "meta-GGAs": [{"method": "LAK", "program": "VASP 6.6.1", "values": {"volume": 18.44, "a": 6.657}, "magnetic_order": "none"}, {"method": "MS2", "program": "VASP 6.6.1", "values": {"volume": 17.19, "a": 6.503}, "magnetic_order": "none"}, {"method": "revTPSS", "program": "VASP 6.6.1", "values": {"volume": 17.16, "a": 6.499}, "magnetic_order": "none"}, {"method": "r²SCAN", "program": "our DFT code", "values": {"volume": 17.53, "a": 6.546}, "magnetic_order": "none", "vCPU_hours": 0.13, "longest_run": "Our DFT code, r²SCAN relaxation (4 atoms, 15×15×15 k-mesh, 2 steps): 17 s on 4 vCPUs (AMD EPYC)"}, {"method": "r²SCAN", "program": "VASP 6.6.1", "values": {"volume": 17.49, "a": 6.541}, "magnetic_order": "none"}, {"method": "r²SCAN", "program": "ABINIT 10.8.3", "values": {"volume": 17.55, "a": 6.549}, "magnetic_order": "none"}, {"method": "r²SCAN+D3", "program": "our DFT code", "values": {"volume": 17.26, "a": 6.513}, "magnetic_order": "none", "vCPU_hours": 0.064, "longest_run": "Our DFT code, r²SCAN+D3 relaxation (4 atoms, 15×15×15 k-mesh, 3 steps): 9 s on 4 vCPUs (AMD EPYC)"}, {"method": "r²SCAN+D4", "program": "our DFT code", "values": {"volume": 17.41, "a": 6.531}, "magnetic_order": "none", "vCPU_hours": 0.072, "longest_run": "Our DFT code, r²SCAN+D4 relaxation (4 atoms, 15×15×15 k-mesh, 4 steps): 11 s on 4 vCPUs (AMD EPYC)"}, {"method": "r²SCAN+rVV10", "program": "our DFT code", "values": {"volume": 17.32, "a": 6.519}, "magnetic_order": "none", "vCPU_hours": 0.093, "longest_run": "Our DFT code, r²SCAN+rVV10 single point (8 atoms, 256 k-points, spin-polarised, light settings): 10 s on 4 vCPUs (AMD EPYC)"}, {"method": "SCAN", "program": "VASP 6.6.1", "values": {"volume": 17.21, "a": 6.506}, "magnetic_order": "none"}], "hybrid functionals": [{"method": "B3LYP", "program": "our DFT code", "values": {"volume": 18.33, "a": 6.644}, "magnetic_order": "none", "vCPU_hours": 1.5, "longest_run": "Our DFT code, B3LYP single point (4 atoms, 7×7×7 k-mesh, spin-polarised): 1.8 min on 16 vCPUs (Intel Xeon)"}, {"method": "HSE06", "program": "our DFT code", "values": {"volume": 17.59, "a": 6.554}, "magnetic_order": "none", "vCPU_hours": 1.4, "longest_run": "Our DFT code, HSE06 relaxation (4 atoms, 7×7×7 k-mesh, 4 steps): 95 s on 16 vCPUs (Intel Xeon)"}, {"method": "HSE06", "program": "VASP 6.6.1", "values": {"volume": 17.58, "a": 6.552}, "magnetic_order": "ferromagnetic, too faint to trust"}, {"method": "HSE06+D3", "program": "our DFT code", "values": {"volume": 16.79, "a": 6.453}, "magnetic_order": "none", "vCPU_hours": 1.1, "longest_run": "Our DFT code, HSE06+D3 relaxation (4 atoms, 7×7×7 k-mesh, 5 steps): 87 s on 16 vCPUs (AMD EPYC)"}, {"method": "HSEsol", "program": "our DFT code", "values": {"volume": 17.1, "a": 6.492}, "magnetic_order": "none", "vCPU_hours": 1.7, "longest_run": "Our DFT code, HSEsol relaxation (4 atoms, 7×7×7 k-mesh, 5 steps): 2.4 min on 16 vCPUs (Intel Xeon)"}, {"method": "PBE0", "program": "our DFT code", "values": {"volume": 17.58, "a": 6.552}, "magnetic_order": "none", "vCPU_hours": 1.5, "longest_run": "Our DFT code, PBE0 relaxation (4 atoms, 7×7×7 k-mesh, 4 steps): 1.7 min on 16 vCPUs (Intel Xeon)"}, {"method": "r²SCAN0", "program": "our DFT code", "values": {"volume": 17.35, "a": 6.523}, "magnetic_order": "none", "vCPU_hours": 2.5, "longest_run": "Our DFT code, r²SCAN0 single point (4 atoms, 7×7×7 k-mesh, spin-polarised): 3.4 min on 16 vCPUs (Intel Xeon)"}, {"method": "r²SCANh", "program": "our DFT code", "values": {"volume": 17.45, "a": 6.535}, "magnetic_order": "none", "vCPU_hours": 1.1, "longest_run": "Our DFT code, r²SCANh relaxation (4 atoms, 7×7×7 k-mesh, 4 steps): 79 s on 16 vCPUs (AMD EPYC)"}]}, "without_a_value": [{"methods": ["r²SCAN-L in VASP"], "why": "Our set-up doesn't run it."}, {"methods": ["OFR2 in VASP"], "why": "Our set-up doesn't run it."}]}